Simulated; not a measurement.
{"formula": "Ti2GaSi", "space_group": "Amm2", "property": "optical response and colour of a metal", "method": {"name": "r²SCAN", "program": "dft", "known_error": "In our tests on 21 metals, its reflectance near 633 nm missed the measured one by 4 percentage points in the median, but by 19 to 28 in copper, TiN and AuAl₂, and in an earlier test by 38 in VN."}, "notes": ["The spectrum is that of independent particles, without local fields or spin–orbit coupling. The free electrons' damping isn't calculated, but taken as 0.1 eV. The transitions between bands are smeared by 0.1 eV, and their lifetimes, which would smooth peaks and dips, are left out.", "A reflectance is a flat surface's at normal incidence, and the colour is that of its mirror reflection in daylight. They and ε are means over polarisations. The film is free-standing and has that mean ε, and the sunlight is AM1.5G. The sphere is far smaller than the wavelength, and a value for a range is a mean over photon energy.", "The lowest plasmon is taken as the first energy at which ε₁ rises through zero with an ε₂ under 2, or under 5 if that zero is sharp. The strongest peak of energy loss can lie far higher. Over 8 eV ε₁ often grazes zero, so the plasmon can be many eV wide, and another zero could have counted. Its energy hasn't been tested against measurement."], "structure": {"cell": {"a": 3.65, "b": 3.593, "c": 9.487}, "sites": [["Ti", "2a", 0, 0, 0], ["Ti", "2b", 0.5, 0, 0.2827], ["Ga", "2a", 0, 0, 0.7272], ["Si", "2b", 0.5, 0, 0.5555]], "relaxed_in": "r²SCAN", "starting_structure": "a calculated one from the Alexandria database"}, "values": {"unscreened_plasma_energy_of_free_electrons_eV": 3.35, "least_unscreened_plasma_energy_over_polarisations_eV": 2.75, "polarisation_of_plasmon_and_onset": "along a", "lowest_plasmon_eV": 17.54, "interband_onset_eV": null, "reflectance_percent": {"450 nm": 48, "550 nm": 50, "633 nm": 53, "650 nm": 52}, "permittivity_at_633_nm": {"ε1": 2.8, "ε2": 21}, "interband_ε2": {"0.5 eV": 35, "0.75 eV": 35, "1 eV": 28, "1.25 eV": 26, "1.5 eV": 22, "2 eV": 20, "3 eV": 13, "5 eV": 9.4}, "colour_CIELAB": {"L*": 76, "a*": 3, "b*": 2, "C*": 4}, "sunlight_absorbed_by_an_opaque_piece_percent": 47, "daylight_through_a_10_nm_film_percent": 26, "width_of_hyperbolic_range_eV": 0.0, "absorption_of_a_small_sphere_in_water_um2_per_um3": {"400 to 700 nm": 15, "700 to 1350 nm": 5.3}, "mean_interband_ε2_from_800_to_2500_nm": 29}, "ground_state": {"method": "r²SCAN", "program": "dft", "energy_above_hull_meV_per_atom": 43, "magnetic_order": "none"}, "notes_on_the_results": {"notes": ["The free electrons' plasma energy is 3.35 eV (4.2 along a, 2.7 along b and 2.9 along c). The plasmon is given for light polarised along a, where the crystal conducts best. That polarisation's ε₁ first rises through zero at 1.01 eV, but with an ε₂ of 21 that is too damped to count as a plasmon. The lowest zero that is sharp, or has little loss, is the plasmon at 17.54 eV.", "Up to 8 eV, the mean ε₂ of the transitions between bands has a local peak of 15 at 6.5 eV. For light polarised along a, the ε₂ of the transitions between bands is already over 1 at 0.3 eV, the lowest energy that is looked at, so no onset is given. A clear window, in which it stays under 1 just above the plasmon, is looked for only where the plasmon lies under 5 eV.", "At 633 nm, by axis, ε is 4.8 + 20i along a, 4.1 + 23i along b and −0.37 + 20i along c. Depending on the polarisation, it reflects 50% along a, 53% along b and 54% along c, a contrast of 4 points.", "Between 0.5 and 5 eV, a small sphere of it in water absorbs with its most prominent peak at 3.72 eV, where its cross-section for each volume is 37 μm² per μm³ and ε is −0.27 + 6.4i for the polarisation that absorbs most. The sphere's plasmon needs ε₁ near −3.5 and a small ε₂.", "From 2.81 eV to 3.73 eV, ε₁ is negative for one polarisation and positive for another, and that is the widest of several such stretches. But to count as hyperbolic it has to be larger in size than ε₂ in both, and no such range is 0.05 eV wide. Within that stretch it comes nearest at 3.56 eV, where ε is 0.90 + 12i along a, −1.8 + 8.7i along b and 2.2 + 8.2i along c."]}, "run_times": {"this_property": ["r²SCAN single point with independent-particle optics (4 atoms, 900 k-points, 450-point k-mesh for the optics, 51 bands, k·p interpolation between the k-points): 46 s on 4 vCPUs (Intel Xeon)."]}}